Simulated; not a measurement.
{"material": "amorphous SiO₂ on GaN", "family": "amorphous insulators on GaN and silicon carbide", "design": {"channel": "GaN", "host": "Si", "guest": null, "share": 0.1, "nitrogen": 0}, "what": "one cell of amorphous SiO₂", "formula": "O78Si39", "method": "Quenched from the melt with the learned potential PET-MAD, which also gave the vibrations, and relaxed with its cell in r²SCAN (our DFT code). The gap with vibrations is from one snapshot, so its difference from the gap at rest is noisy. A gap is at Γ. It passes over one filled level for every 20 anions, and up to as many empty ones that are spread over fewer than ten atoms. The optical permittivity is from r²SCAN in VASP.", "check_against_measurements": {"summary": "Barriers for holes were compared with 18 photoemission values from three groups, mostly of simple oxides on GaN. A change of insulator within one group's values was 0.63 eV off, against 1.03 eV for predicting no change, but among the metal oxides alone it was hardly better than predicting no change. Barriers for electrons failed the same check (1.6 eV off, no better than no change), and oxynitrides, the interface's own dipole and the other properties are unchecked.", "properties": {"barrier for holes": {"bar": "missed, with an error in a change of 0.63 eV, where 0.5 was allowed and predicting no change gives 1.03", "least_change_taken_as_resolved": "0.65 eV"}}, "failed": {"barrier for electrons": "an error in a change of 1.63 eV, against a bar of 0.50 and 1.60 for predicting no change"}}, "caveats": ["The hybrid's gaps of these glasses can miss those of real films by about 2 eV either way. Silica's is 9.9 eV against a measured 8.9 (Afanas'ev and Stesmans, 2000), and MgO's barriers on GaN are 2.3 eV for holes and 0.1 for electrons, against a measured 1.2 and 2.8 (Supardan and colleagues, 2019)."], "caution": "Some of these results are doubtful; see the notes after them.", "quench_ps": 13.8, "partly_crystallised": false, "density_g_cm3": 2.443, "optical_permittivity_zz": 2.258, "gap_ev": {"r2scan": 6.164, "hse06": 7.326, "dielectric_dependent_pbe0": 10.128, "dielectric_dependent_pbe0_with_vibrations": 9.759}, "cations": {"Si": {"anions_around": 4.026, "median_bond_angstrom": 1.62}}, "largest_force_left_ev_angstrom": 0.035, "structure_from_learned_potential": {"lattice_angstrom": [[11.673, 0.0, 0.0], [0.0, 11.673, 0.0], [0.0, 0.0, 11.673]], "sites_fractional": [["O", 0.3399, 0.2793, 0.946], ["O", 0.9507, 0.4299, 0.0939], ["O", 0.6029, 0.6421, 0.6687], ["O", 0.2047, 0.6124, 0.2177], ["Si", 0.2486, 0.276, 0.4443], ["O", 0.4618, 0.5567, 0.5136], ["O", 0.4071, 0.1999, 0.6099], ["Si", 0.0584, 0.374, 0.1672], ["Si", 0.8681, 0.3142, 0.1176], ["Si", 0.7891, 0.8107, 0.2077], ["O", 0.1782, 0.8072, 0.8372], ["Si", 0.6017, 0.7821, 0.657], ["Si", 0.1211, 0.0549, 0.4984], ["O", 0.4721, 0.0249, 0.0957], ["Si", 0.7017, 0.3386, 0.5111], ["O", 0.0269, 0.6299, 0.3619], ["Si", 0.9812, 0.5126, 0.8481], ["Si", 0.6213, 0.7359, 0.0181], ["Si", 0.2157, 0.2607, 0.0076], ["Si", 0.8892, 0.6331, 0.3849], ["O", 0.9085, 0.609, 0.9151], ["O", 0.9124, 0.1621, 0.8368], ["O", 0.8157, 0.2234, 0.025], ["O", 0.6371, 0.0243, 0.4318], ["Si", 0.9318, 0.661, 0.6503], ["Si", 0.2896, 0.7143, 0.1794], ["O", 0.4222, 0.2118, 0.2096], ["O", 0.8189, 0.1233, 0.3459], ["O", 0.7574, 0.3652, 0.182], ["O", 0.631, 0.0401, 0.6704], ["O", 0.3457, 0.5475, 0.8936], ["Si", 0.9993, 0.2687, 0.8404], ["O", 0.0915, 0.4355, 0.2865], ["O", 0.3569, 0.3575, 0.4656], ["O", 0.4246, 0.6788, 0.1977], ["O", 0.9, 0.8272, 0.1245], ["Si", 0.4598, 0.52, 0.9676], ["Si", 0.4547, 0.9499, 0.9812], ["O", 0.2438, 0.4128, 0.7332], ["O", 0.3717, 0.9961, 0.6548], ["O", 0.6833, 0.7456, 0.1431], ["O", 0.6255, 0.8511, 0.7764], ["O", 0.8805, 0.6467, 0.5231], ["O", 0.6113, 0.5309, 0.2332], ["O", 0.1382, 0.9576, 0.4016], ["Si", 0.9602, 0.8956, 0.0193], ["O", 0.4083, 0.487, 0.3089], ["O", 0.7272, 0.0446, 0.8821], ["O", 0.3006, 0.0373, 0.2731], ["O", 0.23, 0.6273, 0.7195], ["O", 0.2302, 0.1561, 0.0986], ["O", 0.3566, 0.9047, 0.446], ["Si", 0.4795, 0.2816, 0.9211], ["Si", 0.2125, 0.8453, 0.9661], ["O", 0.517, 0.2307, 0.7979], ["O", 0.684, 0.4675, 0.5645], ["O", 0.6635, 0.3589, 0.3787], ["O", 0.0433, 0.7439, 0.6587], ["O", 0.2582, 0.8212, 0.2604], ["O", 0.0391, 0.3006, 0.7128], ["O", 0.6302, 0.1257, 0.2218], ["Si", 0.5223, 0.1465, 0.1384], ["Si", 0.8353, 0.112, 0.9409], ["O", 0.7275, 0.7402, 0.9321], ["Si", 0.4748, 0.5472, 0.2078], ["O", 0.8268, 0.274, 0.5135], ["O", 0.0091, 0.1317, 0.4749], ["O", 0.5493, 0.2199, 0.0241], ["O", 0.9671, 0.5397, 0.7106], ["O", 0.9334, 0.3857, 0.8773], ["O", 0.2493, 0.1386, 0.4881], ["O", 0.1165, 0.5203, 0.883], ["O", 0.232, 0.1978, 0.7201], ["O", 0.235, 0.5487, 0.4321], ["Si", 0.2948, 0.1096, 0.6332], ["Si", 0.17, 0.3125, 0.6743], ["Si", 0.3626, 0.8786, 0.5824], ["Si", 0.7048, 0.0509, 0.3112], ["O", 0.1565, 0.3261, 0.5351], ["O", 0.9275, 0.834, 0.8996], ["Si", 0.2928, 0.1636, 0.2219], ["Si", 0.1721, 0.7517, 0.7096], ["O", 0.4266, 0.4815, 0.0962], ["Si", 0.3647, 0.4934, 0.4371], ["O", 0.5239, 0.4122, 0.9126], ["Si", 0.8472, 0.7254, 0.8699], ["O", 0.225, 0.2503, 0.3099], ["O", 0.9077, 0.0233, 0.0182], ["O", 0.4984, 0.4175, 0.6758], ["Si", 0.5617, 0.5225, 0.6079], ["Si", 0.6926, 0.9881, 0.5556], ["O", 0.6178, 0.2563, 0.5838], ["Si", 0.264, 0.9274, 0.346], ["O", 0.4729, 0.8045, 0.6124], ["O", 0.2475, 0.8118, 0.613], ["O", 0.5266, 0.8345, 0.0032], ["O", 0.0991, 0.8987, 0.0273], ["O", 0.6871, 0.848, 0.5659], ["O", 0.9787, 0.2572, 0.1895], ["O", 0.7413, 0.9335, 0.2491], ["Si", 0.2362, 0.5264, 0.8114], ["O", 0.8335, 0.718, 0.7317], ["O", 0.2606, 0.7418, 0.0467], ["O", 0.5079, 0.0129, 0.8701], ["Si", 0.6255, 0.9901, 0.8006], ["O", 0.3191, 0.9338, 0.9586], ["Si", 0.8702, 0.1464, 0.4737], ["Si", 0.5064, 0.2758, 0.666], ["O", 0.1097, 0.2386, 0.9206], ["O", 0.8181, 0.5213, 0.3393], ["O", 0.5522, 0.6207, 0.9859], ["Si", 0.7126, 0.448, 0.2833], ["O", 0.8322, 0.7408, 0.3192], ["O", 0.1605, 0.0258, 0.6246], ["O", 0.821, 0.0434, 0.5549], ["O", 0.1737, 0.366, 0.0895], ["Si", 0.1404, 0.5586, 0.3275]]}, "structure_after_r2scan": {"lattice_angstrom": [[11.311, -0.069, -0.42], [-0.069, 11.962, -0.163], [-0.42, -0.163, 11.788]], "sites_fractional": [["O", 0.3409, 0.284, 0.9512], ["O", 0.942, 0.4208, 0.0941], ["O", 0.6108, 0.6489, 0.6655], ["O", 0.1876, 0.6212, 0.2257], ["Si", 0.2459, 0.2714, 0.4408], ["O", 0.4801, 0.5445, 0.5052], ["O", 0.4086, 0.21, 0.619], ["Si", 0.059, 0.3717, 0.1692], ["Si", 0.8609, 0.3097, 0.1248], ["Si", 0.803, 0.8196, 0.2123], ["O", 0.164, 0.7793, 0.8411], ["Si", 0.6092, 0.7854, 0.6529], ["Si", 0.1225, 0.0535, 0.4874], ["O", 0.4635, 0.0272, 0.0821], ["Si", 0.7078, 0.3427, 0.522], ["O", 0.0298, 0.6225, 0.3833], ["Si", 0.9816, 0.5168, 0.8372], ["Si", 0.6275, 0.735, 0.0134], ["Si", 0.2153, 0.265, 0.0088], ["Si", 0.8879, 0.635, 0.3871], ["O", 0.9224, 0.6151, 0.9093], ["O", 0.9001, 0.174, 0.8353], ["O", 0.8098, 0.2207, 0.0268], ["O", 0.6327, 0.0196, 0.4348], ["Si", 0.9245, 0.6652, 0.646], ["Si", 0.2805, 0.7124, 0.1853], ["O", 0.4212, 0.2072, 0.2082], ["O", 0.814, 0.1237, 0.3573], ["O", 0.7517, 0.355, 0.1929], ["O", 0.6319, 0.0398, 0.6717], ["O", 0.3546, 0.5471, 0.8757], ["Si", 0.9913, 0.2775, 0.8304], ["O", 0.0952, 0.4374, 0.2877], ["O", 0.3583, 0.3537, 0.4641], ["O", 0.4165, 0.673, 0.2194], ["O", 0.9131, 0.8569, 0.1396], ["Si", 0.456, 0.5232, 0.9734], ["Si", 0.4588, 0.9461, 0.9708], ["O", 0.2432, 0.4054, 0.7239], ["O", 0.3881, 0.004, 0.6461], ["O", 0.7044, 0.7483, 0.1337], ["O", 0.63, 0.8541, 0.7747], ["O", 0.8622, 0.6525, 0.5195], ["O", 0.602, 0.5208, 0.2336], ["O", 0.1242, 0.9669, 0.3802], ["Si", 0.9642, 0.9059, 0.0254], ["O", 0.3971, 0.472, 0.3016], ["O", 0.7279, 0.0429, 0.8867], ["O", 0.2994, 0.0372, 0.27], ["O", 0.2236, 0.6179, 0.7038], ["O", 0.2231, 0.1574, 0.0916], ["O", 0.3361, 0.9009, 0.4481], ["Si", 0.4845, 0.2884, 0.9316], ["Si", 0.2115, 0.8277, 0.9655], ["O", 0.5247, 0.2465, 0.8082], ["O", 0.7013, 0.4682, 0.5808], ["O", 0.6641, 0.3651, 0.3895], ["O", 0.0415, 0.7439, 0.6447], ["O", 0.2505, 0.8276, 0.2494], ["O", 0.0301, 0.2971, 0.7034], ["O", 0.627, 0.1144, 0.2247], ["Si", 0.5185, 0.1432, 0.1364], ["Si", 0.8396, 0.1172, 0.9405], ["O", 0.717, 0.7086, 0.9173], ["Si", 0.4608, 0.5427, 0.2111], ["O", 0.8329, 0.2756, 0.5239], ["O", 0.0115, 0.1342, 0.4815], ["O", 0.5525, 0.2194, 0.0323], ["O", 0.9599, 0.5459, 0.7024], ["O", 0.9282, 0.3945, 0.8619], ["O", 0.252, 0.1381, 0.4834], ["O", 0.1232, 0.5158, 0.8709], ["O", 0.2251, 0.191, 0.71], ["O", 0.2458, 0.5495, 0.4353], ["Si", 0.3016, 0.1109, 0.629], ["Si", 0.1635, 0.3042, 0.6656], ["Si", 0.3617, 0.883, 0.5836], ["Si", 0.7006, 0.0444, 0.3192], ["O", 0.1522, 0.3189, 0.5271], ["O", 0.9056, 0.8371, 0.9158], ["Si", 0.2881, 0.1598, 0.2189], ["Si", 0.1727, 0.7432, 0.7082], ["O", 0.4019, 0.4928, 0.0915], ["Si", 0.3709, 0.4838, 0.432], ["O", 0.5319, 0.4166, 0.9393], ["Si", 0.8442, 0.7218, 0.8693], ["O", 0.2203, 0.243, 0.3059], ["O", 0.9286, 0.0354, 0.0116], ["O", 0.5103, 0.4273, 0.6839], ["Si", 0.5759, 0.5242, 0.6129], ["Si", 0.6944, 0.9896, 0.5606], ["O", 0.6227, 0.2658, 0.5939], ["Si", 0.2539, 0.9313, 0.3367], ["O", 0.4777, 0.8081, 0.5981], ["O", 0.2593, 0.816, 0.6397], ["O", 0.5474, 0.8441, 0.9967], ["O", 0.1065, 0.8928, 0.0255], ["O", 0.6969, 0.8531, 0.571], ["O", 0.9801, 0.258, 0.1955], ["O", 0.7413, 0.9288, 0.2627], ["Si", 0.2368, 0.5214, 0.795], ["O", 0.8349, 0.7234, 0.7313], ["O", 0.2586, 0.7293, 0.0496], ["O", 0.5033, 0.01, 0.862], ["Si", 0.6239, 0.9896, 0.798], ["O", 0.3224, 0.9087, 0.9458], ["Si", 0.8703, 0.1496, 0.4852], ["Si", 0.5138, 0.2877, 0.6762], ["O", 0.1081, 0.2498, 0.9122], ["O", 0.8165, 0.5245, 0.336], ["O", 0.539, 0.6298, 0.0051], ["Si", 0.7078, 0.4426, 0.2882], ["O", 0.849, 0.7432, 0.3162], ["O", 0.1728, 0.0156, 0.608], ["O", 0.8243, 0.0511, 0.565], ["O", 0.1738, 0.3641, 0.0948], ["Si", 0.1404, 0.5597, 0.3341]]}, "notes_on_the_results": {"known_limit": "Against 12 measured cases on GaN and SiC, ten of this method's conduction edges were within about 0.8 eV, as often high as low. MgO's was about 3 eV too low, and that of an oxide of Al and Ti 1.5 eV too high. So a change in the barrier for electrons between insulators was no better than predicting none. "}, "run_times": ["r²SCAN and HSE06 on the channel's crystal in our DFT code (4 atoms): 11 s on 16 vCPUs (Intel Xeon).", "melt, quench and vibrations of the glass with PET-MAD, 6 runs (117 atoms): 2,438 to 2,602 s each on 4 vCPUs (AMD EPYC).", "r²SCAN relaxation of the glass in our DFT code, 6 runs (117 atoms): 114 to 294 s each on 16 vCPUs (AMD EPYC, Intel Xeon).", "levels of the glass in our DFT code, once with HSE06 and twice with dielectric-dependent PBE0, 6 runs (117 atoms): 205 to 374 s each on 16 vCPUs (AMD EPYC, Intel Xeon).", "melt and quench of the insulator on the channel with PET-MAD, 10 runs (297 atoms): 925 to 2,233 s each on 16 vCPUs (AMD EPYC, Intel Xeon).", "r²SCAN relaxation of the stack in our DFT code, 10 runs (387 atoms): 253 to 471 s each on 16 vCPUs (AMD EPYC)."]}